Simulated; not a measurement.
{"formula": "Ru2MnGa", "space_group": "Fm-3m", "property": "relaxed structure and ground state", "method": {"name": "r²SCAN+D4", "program": "dft", "in_general": "The crystal is relaxed with density functional theory in a plane-wave PAW code, using r²SCAN+D4, with spin. That is r²SCAN, a meta-GGA functional, with the D4 correction for dispersion forces. DFT starts from a learned potential's guess (PET-MAD or PET-OMat) where that lies near the starting structure, and from the starting structure too where the guess goes far. A few collinear magnetic orders are tried wherever a moment survives, and the relaxation keeps the starting symmetry unless such an order lowers it. All this is at 0 K, for perfectly ordered crystals, without zero-point energy, spin–orbit coupling or a Hubbard U. D4 adds an attraction between pairs of atoms, whose strength goes by their elements, their numbers of neighbours and their estimated charges, and a term for triples. For many elements the pairs' strength can change abruptly with the number of neighbours, which put steps of up to 40 meV per atom in the energies of their measured crystals as we scaled the cells. Such steps turned up with Be, Na, Mg, K, Ca, Cr, Mn, Fe, Co, Ni, Rb, Sr, Tc, Ru, Pd, In, Sn, Cs, Ba, Eu, Re, Os, Tl and Pb, though seldom with some of them. Smaller ones, of up to about 7 meV per atom, also turned up with some of the other elements, most often Mo and W.", "caveats": ["In our tests, without D4, r²SCAN made most magnetic metals' net moments too large, a few by over half. A weak moment can be several times too large, and even a large one may not be real."]}, "notes": ["In our tests, without D4, r²SCAN made most magnetic metals' net moments too large, a few by over half. A weak moment can be several times too large, and even a large one may not be real.", "The dispersion term of r²SCAN+D4 can change abruptly with an atom's number of neighbours. As we scaled measured crystals' cells, this put steps of up to 36 meV per atom in the energies of some with Mn, and of up to 19 meV per atom in the energies of some with Ru. We didn't check this crystal or its elements' references for such a step. One could make its cell and energy wrong."], "structure": {"cell": {"a": 5.944}, "sites": [["Ru", "8c", 0.25, 0.25, 0.25], ["Mn", "4a", 0, 0, 0], ["Ga", "4b", 0.5, 0.5, 0.5]], "relaxed_in": "r²SCAN+D4", "starting_structure": "a calculated one from the Materials Cloud three-dimensional crystals database, as copied in the data set Massive Atomic Diversity", "before_relaxation": {"space_group": "Fm-3m", "cell": {"a": 5.913}, "sites": [["Ru", "8c", 0.25, 0.25, 0.25], ["Mn", "4a", 0, 0, 0], ["Ga", "4b", 0.5, 0.5, 0.5]]}}, "values": {"volume_Å3_per_atom": 13.12, "density_g_per_cm3": 10.34, "formation_energy_eV_per_atom": -0.352, "band_gap_eV": 0.0, "magnetic_order": "antiferromagnetic", "net_spin_moment_μB_per_formula_unit": 0.0, "largest_atomic_spin_moment_μB": 2.99}, "notes_on_the_results": {"notes": ["Relaxed Ru₂MnGa: space group Fm-3m, 4 atoms in the primitive cell, 13.12 Å³ per atom, 10.34 g/cm³", "Neighbours: Ru has 4 Mn at 2.57 Å, 4 Ga at 2.57 Å and 6 Ru at 2.97 Å. Mn has 8 Ru at 2.57 Å and 6 Ga at 2.97 Å. Ga has 8 Ru at 2.57 Å and 6 Mn at 2.97 Å.", "Formation energy: −0.352 eV per atom, from hcp Ru (space group P6_3/mmc), antiferromagnetic δ-Mn (space group Im-3m, not its usual form) and α-Ga (space group Cmce).", "Magnetism: antiferromagnetic, with no net moment. Spins are opposed in half of the Mn–Mn pairs at 4.20 Å and in all at 5.94 Å. The spins form alternating (111) layers, 3.4 Å apart. The moments within atomic spheres, whose radii are about 0.4 of each atom's shortest bond and so grow with it, are Ru ±0.06, Mn ±2.99 μB.", "This is the lowest state found from six collinear starts. On the structure relaxed from parallel spins, rougher runs with fewer k-points give the states these energies in meV per Mn, by the share of Mn–Mn pairs that are opposed: this order (half at 4.20 Å and all at 5.94 Å), −49; 2/3 at 4.20 Å and 1/3 at 5.94 Å, −25; 2/3 at 4.20 Å and none at 5.94 Å, −23; parallel, 0. With each relaxed and with the full k-points, this state lies 47 meV per Mn below parallel spins. The list leaves out the state without moments, which lies at +1652.", "Band gap (r²SCAN+D4): none, so it is a metal. The density of states at the Fermi level, averaged over about 0.1 eV, is 0.42 per eV per atom."]}, "run_times": {"this_calculation": ["r²SCAN+D4 single point, 2 runs (4 atoms, spin-polarised): 9 s (6×6×6 k-mesh) and 16 s (9×9×9 k-mesh, light settings) on 4 vCPUs (Intel Xeon).", "r²SCAN+D4 relaxation (4 atoms, 9×9×9 k-mesh, spin-polarised, 5 steps): 7 s on 4 vCPUs (AMD EPYC).", "r²SCAN+D4 relaxation, 2 runs (spin-polarised, 4 steps): 8 s (8 atoms, 392 k-points) and 10 s (4 atoms, 16×16×16 k-mesh) on 16 vCPUs.", "r²SCAN+D4 single point, 8 runs: from 3 s (4 atoms, 9×9×9 k-mesh, light settings) to 57 s (16 atoms, 216 k-points, spin-polarised, light settings) on 4 vCPUs, summing to 2.6 min.", "r²SCAN+D4 single point with band energies (8 atoms, 864 k-points, bands at 213 k-points, spin-polarised): 10 s on 16 vCPUs (AMD EPYC).", "Together these used 20 vCPU-minutes."]}}